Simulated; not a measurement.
{"material": "amorphous Ti₀.₆Ga₀.₄O₁.₈ on InSb", "family": "amorphous insulators on silicon, germanium and other cubic channels", "design": {"channel": "InSb", "host": "Ti", "guest": "Ga", "share": 0.4, "nitrogen": 0}, "what": "one periodic stack of amorphous Ti₀.₆Ga₀.₄O₁.₈ and InSb(001), with two interfaces", "formula": "Ga28In48Ti42O138Sb40", "method": "A stack is periodic, with two abrupt interfaces on InSb(001), and has no native oxide, interlayer, hydrogen or fixed charge. Both of the channel's faces end in In. The insulator has just enough extra anions to take the electrons of the faces' cut bonds. The insulator was melted and quenched between the faces by the learned potential PET-MAD, with every mass set to 25 u, under restraints that keep the channel whole, its back bonds free of anions, the anions apart and the film unpolarised. Then r²SCAN relaxed it for up to about eight steps at one k-point, with the channel's inner planes held, and lined up the two sides by the potentials at their atoms. The insulator's edges are medians over 6 cells of the glass alone, which PET-MAD quenched and r²SCAN relaxed. They are from PBE0 with 1/ε∞ of exact exchange, in one snapshot of PET-MAD's zero-point and 300 K vibrations. The channel's edges are HSE06's at r²SCAN's lattice, with the valence edge raised as spin–orbit coupling raises r²SCAN's. The code is our DFT code, but for the channel's lattice and spin–orbit shift and the glass's ε∞, which are VASP's.", "check_against_measurements": {"summary": "This method failed its check, against internal photoemission from one group on 12 channels and photoemission from seven groups on silicon. Between channels, a change in the insulator's conduction edge over the channel's valence edge was 0.68 eV off (root mean square), where 0.5 was allowed and predicting no change gives 0.70. A change of insulator was 0.69 eV off for electrons, against 0.64, and 0.87 for holes, against 0.92. Without silica, both were about twice as far off as predicting no change. Against internal photoemission, the conduction edges of insulators other than silica lay 0.5 eV too low on silicon, on average, and 0.5 eV too high on germanium. Barriers for holes were 0.7 eV too high on average, and Al₂O₃'s and HfO₂'s on silicon 0.9 to 2.3 eV too high. Nine of the alloy channels weren't compared, SiGe among them. The channel's gap, which the barrier for electrons subtracts, is unchecked, as are the density, the permittivity and the bonds.", "properties": {}}, "caveats": ["The potential feels no long-range field, and it sets where the ions near the interface end up, and so the interface's dipole. Melting eight pairs again in r²SCAN moved their mean barriers by up to 0.7 eV, and the standard errors leave that out.", "A stack has a gap if r²SCAN gives it over 0.3 eV at its one k-point. The others are averaged in, and the mean is unsound if they are the majority.", "By our own rule, a cell is partly crystallised if its cations' strongest Bragg peak is over half a perfect crystal's. Glassy ones have 0.15 to 0.4 of it, and some lie between.", "The hybrid's gaps of these glasses can miss those of real films by about 2 eV either way. Silica's is 9.9 eV against a measured 8.9 (Afanas'ev and Stesmans, 2000)."], "caution": "Some of these results are doubtful; see the notes after them.", "this_stack": {"electron_barrier_ev": 1.901, "hole_barrier_ev": 3.24, "r2scan_gap_at_one_k_point_ev": 0.991}, "mean_of_all_stacks": {"electron_barrier_ev": 1.999, "hole_barrier_ev": 3.141, "percent_with_a_gap": 100.0}, "partly_crystallised": false, "strongest_bragg_peak_of_the_cations": 0.212, "mean_atom_of_the_channel_faces": {"bonds_to_insulator_anions": 2.438, "bonds_to_insulator_cations": 0.25, "bonds_along_the_face": 0.0, "share_with_under_four_bonds": 0.0}, "largest_force_left_ev_angstrom": 0.073, "quench_ps": 15.0, "structure_from_learned_potential": {"lattice_angstrom": [[13.113, 0.0, 0.0], [0.0, 13.113, 0.0], [0.0, 0.0, 34.549]], "sites_fractional": [["In", 0.0191, 0.993, 0.4772], ["In", 0.2578, 0.2898, 0.4629], ["In", 0.9819, 0.4941, 0.4755], ["In", 0.2005, 0.6807, 0.478], ["In", 0.5213, 0.0207, 0.4841], ["In", 0.7668, 0.2408, 0.4765], ["In", 0.5329, 0.5247, 0.4656], ["In", 0.7255, 0.7616, 0.4762], ["Sb", 0.1173, 0.3992, 0.4197], ["Sb", 0.3753, 0.1255, 0.432], ["Sb", 0.1295, 0.8567, 0.4261], ["Sb", 0.3728, 0.6291, 0.4272], ["Sb", 0.6381, 0.3672, 0.4285], ["Sb", 0.885, 0.1148, 0.426], ["Sb", 0.6164, 0.891, 0.4272], ["Sb", 0.8648, 0.635, 0.4318], ["In", 0.0012, 0.2513, 0.3797], ["In", 0.2501, 0.9967, 0.3823], ["In", 0.9963, 0.7478, 0.3802], ["In", 0.2582, 0.5076, 0.3766], ["In", 0.4987, 0.2469, 0.3821], ["In", 0.7518, 0.0017, 0.379], ["In", 0.5, 0.7543, 0.38], ["In", 0.7535, 0.5024, 0.381], ["Sb", 0.125, 0.125, 0.3321], ["Sb", 0.375, 0.375, 0.3321], ["Sb", 0.125, 0.625, 0.3321], ["Sb", 0.375, 0.875, 0.3321], ["Sb", 0.625, 0.125, 0.3321], ["Sb", 0.875, 0.375, 0.3321], ["Sb", 0.625, 0.625, 0.3321], ["Sb", 0.875, 0.875, 0.3321], ["In", 0.0, 0.0, 0.2847], ["In", 0.25, 0.25, 0.2847], ["In", 0.0, 0.5, 0.2847], ["In", 0.25, 0.75, 0.2847], ["In", 0.5, 0.0, 0.2847], ["In", 0.75, 0.25, 0.2847], ["In", 0.5, 0.5, 0.2847], ["In", 0.75, 0.75, 0.2847], ["Sb", 0.125, 0.375, 0.2372], ["Sb", 0.375, 0.125, 0.2372], ["Sb", 0.125, 0.875, 0.2372], ["Sb", 0.375, 0.625, 0.2372], ["Sb", 0.625, 0.375, 0.2372], ["Sb", 0.875, 0.125, 0.2372], ["Sb", 0.625, 0.875, 0.2372], ["Sb", 0.875, 0.625, 0.2372], ["In", 0.0, 0.25, 0.1898], ["In", 0.25, 0.0, 0.1898], ["In", 0.0, 0.75, 0.1898], ["In", 0.25, 0.5, 0.1898], ["In", 0.5, 0.25, 0.1898], ["In", 0.75, 0.0, 0.1898], ["In", 0.5, 0.75, 0.1898], ["In", 0.75, 0.5, 0.1898], ["Sb", 0.125, 0.125, 0.1423], ["Sb", 0.375, 0.375, 0.1423], ["Sb", 0.125, 0.625, 0.1423], ["Sb", 0.375, 0.875, 0.1423], ["Sb", 0.625, 0.125, 0.1423], ["Sb", 0.875, 0.375, 0.1423], ["Sb", 0.625, 0.625, 0.1423], ["Sb", 0.875, 0.875, 0.1423], ["In", 0.9942, 0.0071, 0.095], ["In", 0.2555, 0.2421, 0.0941], ["In", 0.0073, 0.4952, 0.0966], ["In", 0.2363, 0.7635, 0.098], ["In", 0.5028, 0.0006, 0.094], ["In", 0.7494, 0.2484, 0.0942], ["In", 0.5129, 0.4886, 0.0954], ["In", 0.7523, 0.7468, 0.0942], ["Sb", 0.1308, 0.3735, 0.0483], ["Sb", 0.3633, 0.1026, 0.0448], ["Sb", 0.1156, 0.8795, 0.0474], ["Sb", 0.3763, 0.6325, 0.0657], ["Sb", 0.622, 0.3592, 0.0434], ["Sb", 0.8764, 0.13, 0.0449], ["Sb", 0.6327, 0.8782, 0.0465], ["Sb", 0.8929, 0.6263, 0.0506], ["In", 0.0053, 0.2567, 0.9984], ["In", 0.2543, 0.9455, 0.9896], ["In", 0.031, 0.7301, 0.9967], ["In", 0.2598, 0.5191, 0.0145], ["In", 0.4306, 0.2738, 0.003], ["In", 0.7647, 0.9954, 0.9973], ["In", 0.4858, 0.7496, 0.0135], ["In", 0.7924, 0.4642, 0.0141], ["Ti", 0.6267, 0.8941, 0.6551], ["O", 0.8312, 0.9541, 0.8894], ["Ga", 0.1119, 0.123, 0.7977], ["O", 0.3524, 0.3088, 0.6132], ["O", 0.4954, 0.5819, 0.7163], ["O", 0.093, 0.5751, 0.5097], ["O", 0.0261, 0.8895, 0.5729], ["Ti", 0.1402, 0.7056, 0.6371], ["O", 0.6333, 0.4011, 0.7669], ["O", 0.2615, 0.0333, 0.9408], ["O", 0.2957, 0.99, 0.6819], ["O", 0.775, 0.4835, 0.8206], ["O", 0.4079, 0.4311, 0.0013], ["Ti", 0.1322, 0.8187, 0.9024], ["O", 0.2836, 0.4718, 0.5776], ["Ti", 0.8997, 0.8438, 0.5445], ["O", 0.4022, 0.7217, 0.767], ["O", 0.1181, 0.183, 0.9685], ["O", 0.0584, 0.0001, 0.8148], ["O", 0.147, 0.2663, 0.6225], ["Ti", 0.8123, 0.6115, 0.5885], ["Ga", 0.2218, 0.3905, 0.6161], ["Ti", 0.7886, 0.8452, 0.739], ["O", 0.8557, 0.7211, 0.7635], ["O", 0.5272, 0.8268, 0.8133], ["Ti", 0.1957, 0.2998, 0.7064], ["O", 0.1093, 0.6835, 0.8765], ["O", 0.9942, 0.1061, 0.8769], ["Ti", 0.1843, 0.5276, 0.7057], ["O", 0.1487, 0.6888, 0.583], ["Ga", 0.2561, 0.2497, 0.8559], ["O", 0.5188, 0.1934, 0.5715], ["O", 0.6699, 0.5535, 0.6941], ["O", 0.6265, 0.8894, 0.8816], ["Ga", 0.794, 0.569, 0.6719], ["O", 0.0959, 0.115, 0.5721], ["Ti", 0.2628, 0.6534, 0.8585], ["Ti", 0.7012, 0.9293, 0.5673], ["O", 0.8851, 0.9176, 0.97], ["O", 0.3462, 0.7554, 0.841], ["Ga", 0.599, 0.6744, 0.7036], ["O", 0.7132, 0.1956, 0.7979], ["O", 0.7039, 0.5997, 0.8982], ["O", 0.9979, 0.1563, 0.7661], ["O", 0.3032, 0.131, 0.8787], ["Ga", 0.9569, 0.6915, 0.7237], ["Ga", 0.6639, 0.737, 0.8872], ["Ga", 0.0272, 0.2266, 0.5949], ["O", 0.1288, 0.2298, 0.831], ["Ti", 0.8852, 0.852, 0.9263], ["Ti", 0.3208, 0.9919, 0.886], ["Ga", 0.517, 0.1148, 0.759], ["O", 0.224, 0.935, 0.5734], ["O", 0.1341, 0.2245, 0.4944], ["Ti", 0.9052, 0.4235, 0.816], ["Ti", 0.4819, 0.8739, 0.5653], ["O", 0.7924, 0.6787, 0.6391], ["O", 0.4977, 0.5224, 0.5287], ["O", 0.1054, 0.9875, 0.7351], ["O", 0.677, 0.034, 0.9525], ["O", 0.6179, 0.1451, 0.4948], ["Ga", 0.1425, 0.82, 0.5631], ["O", 0.3396, 0.5447, 0.8683], ["O", 0.4079, 0.0689, 0.7306], ["O", 0.494, 0.7427, 0.5557], ["O", 0.4946, 0.1985, 0.6612], ["Ga", 0.4214, 0.4528, 0.8456], ["O", 0.9804, 0.6524, 0.8124], ["Ti", 0.2611, 0.0073, 0.7391], ["O", 0.0558, 0.7818, 0.7563], ["O", 0.3471, 0.8068, 0.9857], ["Ga", 0.0264, 0.0081, 0.605], ["Ti", 0.417, 0.0703, 0.6764], ["O", 0.3908, 0.9442, 0.8407], ["O", 0.4673, 0.2333, 0.7804], ["O", 0.0818, 0.6035, 0.7335], ["Ga", 0.0986, 0.6629, 0.7826], ["O", 0.1048, 0.4811, 0.5968], ["O", 0.1642, 0.6401, 0.9886], ["Ti", 0.6359, 0.7597, 0.794], ["Ti", 0.0171, 0.9109, 0.7722], ["Ti", 0.3886, 0.3376, 0.7709], ["Ti", 0.8695, 0.1892, 0.7911], ["O", 0.7688, 0.2293, 0.5379], ["O", 0.5045, 0.4224, 0.6557], ["Ga", 0.5765, 0.6391, 0.5402], ["O", 0.0068, 0.4767, 0.8443], ["O", 0.8232, 0.2609, 0.7474], ["Ti", 0.41, 0.5909, 0.7577], ["O", 0.9144, 0.3458, 0.482], ["O", 0.2329, 0.1076, 0.7724], ["O", 0.799, 0.5461, 0.9629], ["O", 0.9551, 0.8524, 0.4982], ["O", 0.0929, 0.4087, 0.7074], ["O", 0.7621, 0.7719, 0.9253], ["O", 0.5294, 0.4562, 0.9289], ["Ga", 0.8481, 0.114, 0.5571], ["O", 0.1784, 0.0215, 0.5], ["O", 0.5657, 0.4555, 0.8513], ["O", 0.6556, 0.3314, 0.6985], ["O", 0.8932, 0.3654, 0.9801], ["Ga", 0.6415, 0.4738, 0.899], ["O", 0.9022, 0.9348, 0.7478], ["Ti", 0.8754, 0.4068, 0.9273], ["O", 0.3093, 0.1758, 0.5455], ["O", 0.759, 0.8903, 0.6265], ["Ti", 0.5621, 0.4416, 0.6999], ["O", 0.9041, 0.0858, 0.6913], ["O", 0.6228, 0.1628, 0.7258], ["O", 0.944, 0.1237, 0.5142], ["O", 0.4225, 0.9233, 0.9117], ["O", 0.9374, 0.8616, 0.8201], ["Ga", 0.0226, 0.0959, 0.7173], ["Ti", 0.2722, 0.9408, 0.6262], ["O", 0.9373, 0.9312, 0.6407], ["Ti", 0.6355, 0.201, 0.6685], ["Ga", 0.9817, 0.4317, 0.5789], ["O", 0.8984, 0.5277, 0.5599], ["O", 0.0072, 0.8856, 0.8954], ["Ga", 0.6974, 0.9978, 0.9038], ["O", 0.908, 0.5683, 0.7018], ["Ga", 0.1684, 0.5618, 0.5568], ["O", 0.4063, 0.9423, 0.5219], ["Ga", 0.9987, 0.254, 0.5057], ["O", 0.3906, 0.8925, 0.6062], ["O", 0.2881, 0.548, 0.7372], ["O", 0.9429, 0.7237, 0.9461], ["O", 0.5837, 0.0314, 0.7911], ["Ti", 0.3889, 0.192, 0.5868], ["Ti", 0.3841, 0.8358, 0.8018], ["O", 0.7098, 0.2708, 0.6315], ["Ti", 0.2659, 0.7114, 0.9597], ["O", 0.5958, 0.6164, 0.7903], ["Ti", 0.9471, 0.9929, 0.8567], ["O", 0.1509, 0.8225, 0.9555], ["O", 0.6182, 0.6483, 0.489], ["O", 0.8734, 0.7818, 0.6954], ["Ga", 0.0431, 0.239, 0.8766], ["O", 0.6639, 0.0903, 0.8664], ["Ti", 0.6427, 0.4932, 0.8061], ["Ti", 0.4923, 0.854, 0.8741], ["O", 0.7503, 0.3901, 0.9079], ["Ti", 0.8174, 0.3555, 0.6407], ["O", 0.5853, 0.7706, 0.6661], ["O", 0.0115, 0.7218, 0.6508], ["O", 0.2048, 0.8245, 0.6412], ["O", 0.8921, 0.7377, 0.584], ["Ti", 0.9953, 0.6073, 0.8652], ["O", 0.264, 0.7276, 0.9081], ["O", 0.2575, 0.4068, 0.6711], ["O", 0.7201, 0.7269, 0.8359], ["Ti", 0.6953, 0.065, 0.8186], ["O", 0.341, 0.5911, 0.9606], ["O", 0.3013, 0.2174, 0.682], ["Ga", 0.203, 0.1502, 0.6477], ["O", 0.9259, 0.1214, 0.6034], ["O", 0.5931, 0.937, 0.5327], ["O", 0.8483, 0.0628, 0.8182], ["O", 0.1391, 0.0279, 0.6379], ["O", 0.1723, 0.2703, 0.8999], ["O", 0.4305, 0.4744, 0.7909], ["O", 0.7064, 0.0849, 0.6552], ["Ti", 0.8202, 0.007, 0.6643], ["O", 0.741, 0.8674, 0.7889], ["O", 0.2941, 0.9013, 0.7679], ["O", 0.9569, 0.3174, 0.9047], ["O", 0.5891, 0.8985, 0.6014], ["Ga", 0.1808, 0.135, 0.5321], ["O", 0.2066, 0.911, 0.8782], ["O", 0.9109, 0.2817, 0.8254], ["O", 0.1149, 0.1858, 0.6955], ["Ti", 0.229, 0.1767, 0.9379], ["Ti", 0.8875, 0.7938, 0.6398], ["O", 0.8871, 0.6964, 0.8712], ["O", 0.2558, 0.3155, 0.7522], ["O", 0.3325, 0.2433, 0.9582], ["Ti", 0.8627, 0.7478, 0.8179], ["O", 0.9357, 0.3329, 0.6142], ["O", 0.4423, 0.3687, 0.7214], ["O", 0.6572, 0.7586, 0.7395], ["O", 0.2855, 0.5997, 0.5225], ["O", 0.2014, 0.6055, 0.6638], ["O", 0.2069, 0.6305, 0.8106], ["O", 0.5453, 0.6212, 0.986], ["O", 0.7079, 0.0697, 0.5732], ["O", 0.0284, 0.3177, 0.552], ["O", 0.5227, 0.7268, 0.8895], ["O", 0.6918, 0.6164, 0.5675], ["Ga", 0.4007, 0.3231, 0.666], ["Ga", 0.27, 0.9323, 0.5209], ["Ti", 0.4664, 0.5251, 0.9663], ["O", 0.8648, 0.3711, 0.6879], ["O", 0.3383, 0.391, 0.4983], ["O", 0.9424, 0.4377, 0.7684], ["Ti", 0.6889, 0.2745, 0.7503], ["Ti", 0.8295, 0.6342, 0.9262], ["O", 0.5187, 0.9851, 0.6694], ["O", 0.929, 0.5347, 0.9085], ["O", 0.347, 0.3357, 0.8331], ["O", 0.7971, 0.4899, 0.6264], ["O", 0.7568, 0.8153, 0.5331], ["Ga", 0.6376, 0.1705, 0.5467], ["O", 0.7331, 0.9261, 0.6979], ["Ga", 0.9565, 0.4394, 0.7171], ["O", 0.2072, 0.8056, 0.5163], ["O", 0.8501, 0.9673, 0.5573], ["O", 0.336, 0.0933, 0.6228], ["Ti", 0.3605, 0.4866, 0.5329]]}, "structure_after_r2scan": {"lattice_angstrom": [[13.113, 0.0, 0.0], [0.0, 13.113, 0.0], [0.0, 0.0, 34.549]], "sites_fractional": [["In", 0.0075, 0.9896, 0.4744], ["In", 0.252, 0.2867, 0.4641], ["In", 0.9768, 0.4909, 0.474], ["In", 0.1935, 0.6765, 0.4762], ["In", 0.5117, 0.0207, 0.4819], ["In", 0.7572, 0.2416, 0.4753], ["In", 0.5257, 0.5248, 0.465], ["In", 0.722, 0.7583, 0.4745], ["Sb", 0.1162, 0.3986, 0.4196], ["Sb", 0.3687, 0.1262, 0.4314], ["Sb", 0.1239, 0.8537, 0.4259], ["Sb", 0.3694, 0.6309, 0.4272], ["Sb", 0.6312, 0.3684, 0.4284], ["Sb", 0.8783, 0.1165, 0.4255], ["Sb", 0.6134, 0.8906, 0.4268], ["Sb", 0.8611, 0.6327, 0.4313], ["In", 0.9997, 0.2497, 0.3795], ["In", 0.2471, 0.9941, 0.3817], ["In", 0.9925, 0.7443, 0.3792], ["In", 0.2584, 0.5079, 0.3764], ["In", 0.4957, 0.2453, 0.3815], ["In", 0.7493, 0.999, 0.3784], ["In", 0.4993, 0.7533, 0.3796], ["In", 0.7503, 0.5, 0.3806], ["Sb", 0.125, 0.125, 0.3321], ["Sb", 0.375, 0.375, 0.3321], ["Sb", 0.125, 0.625, 0.3321], ["Sb", 0.375, 0.875, 0.3321], ["Sb", 0.625, 0.125, 0.3321], ["Sb", 0.875, 0.375, 0.3321], ["Sb", 0.625, 0.625, 0.3321], ["Sb", 0.875, 0.875, 0.3321], ["In", 0.0, 0.0, 0.2847], ["In", 0.25, 0.25, 0.2847], ["In", 0.0, 0.5, 0.2847], ["In", 0.25, 0.75, 0.2847], ["In", 0.5, 0.0, 0.2847], ["In", 0.75, 0.25, 0.2847], ["In", 0.5, 0.5, 0.2847], ["In", 0.75, 0.75, 0.2847], ["Sb", 0.125, 0.375, 0.2372], ["Sb", 0.375, 0.125, 0.2372], ["Sb", 0.125, 0.875, 0.2372], ["Sb", 0.375, 0.625, 0.2372], ["Sb", 0.625, 0.375, 0.2372], ["Sb", 0.875, 0.125, 0.2372], ["Sb", 0.625, 0.875, 0.2372], ["Sb", 0.875, 0.625, 0.2372], ["In", 0.0, 0.25, 0.1898], ["In", 0.25, 0.0, 0.1898], ["In", 0.0, 0.75, 0.1898], ["In", 0.25, 0.5, 0.1898], ["In", 0.5, 0.25, 0.1898], ["In", 0.75, 0.0, 0.1898], ["In", 0.5, 0.75, 0.1898], ["In", 0.75, 0.5, 0.1898], ["Sb", 0.125, 0.125, 0.1423], ["Sb", 0.375, 0.375, 0.1423], ["Sb", 0.125, 0.625, 0.1423], ["Sb", 0.375, 0.875, 0.1423], ["Sb", 0.625, 0.125, 0.1423], ["Sb", 0.875, 0.375, 0.1423], ["Sb", 0.625, 0.625, 0.1423], ["Sb", 0.875, 0.875, 0.1423], ["In", 0.9962, 0.0046, 0.0941], ["In", 0.2556, 0.2406, 0.0937], ["In", 0.0056, 0.497, 0.0967], ["In", 0.2359, 0.7644, 0.0978], ["In", 0.5025, 0.0004, 0.0932], ["In", 0.7483, 0.2483, 0.0941], ["In", 0.5121, 0.4891, 0.0954], ["In", 0.7507, 0.7491, 0.0935], ["Sb", 0.1314, 0.376, 0.0483], ["Sb", 0.362, 0.1007, 0.043], ["Sb", 0.1169, 0.8774, 0.0448], ["Sb", 0.3741, 0.6317, 0.0644], ["Sb", 0.6196, 0.3583, 0.0428], ["Sb", 0.8722, 0.1255, 0.0448], ["Sb", 0.6316, 0.8784, 0.0436], ["Sb", 0.8898, 0.625, 0.0494], ["In", 0.9991, 0.2586, 0.0024], ["In", 0.2565, 0.9417, 0.9862], ["In", 0.0307, 0.7238, 0.9962], ["In", 0.2594, 0.5191, 0.0121], ["In", 0.4314, 0.2752, 0.0029], ["In", 0.7632, 0.9957, 0.9936], ["In", 0.4839, 0.7479, 0.0116], ["In", 0.789, 0.463, 0.0128], ["Ti", 0.6173, 0.8911, 0.6532], ["O", 0.8318, 0.944, 0.8874], ["Ga", 0.1071, 0.1124, 0.7956], ["O", 0.3412, 0.3059, 0.6093], ["O", 0.489, 0.5778, 0.7139], ["O", 0.0851, 0.5731, 0.5085], ["O", 0.0162, 0.8888, 0.5694], ["Ti", 0.1298, 0.7029, 0.6355], ["O", 0.6336, 0.3873, 0.7695], ["O", 0.2588, 0.0389, 0.9386], ["O", 0.2884, 0.9864, 0.6786], ["O", 0.78, 0.4732, 0.8203], ["O", 0.406, 0.4326, 0.0005], ["Ti", 0.1337, 0.8138, 0.8993], ["O", 0.2764, 0.4761, 0.5783], ["Ti", 0.8888, 0.8434, 0.5426], ["O", 0.404, 0.7104, 0.7672], ["O", 0.11, 0.185, 0.9708], ["O", 0.0581, 0.9867, 0.8116], ["O", 0.1361, 0.2646, 0.6215], ["Ti", 0.8032, 0.6116, 0.5873], ["Ga", 0.2118, 0.3883, 0.6137], ["Ti", 0.7751, 0.8515, 0.7378], ["O", 0.8372, 0.7239, 0.7651], ["O", 0.5218, 0.807, 0.8158], ["Ti", 0.1859, 0.292, 0.7034], ["O", 0.1045, 0.669, 0.8751], ["O", 0.9951, 0.0932, 0.8749], ["Ti", 0.1768, 0.519, 0.7014], ["O", 0.136, 0.6867, 0.5814], ["Ga", 0.2567, 0.2384, 0.8527], ["O", 0.5078, 0.1883, 0.5692], ["O", 0.6615, 0.5496, 0.6926], ["O", 0.6261, 0.8823, 0.8849], ["Ga", 0.7863, 0.5634, 0.671], ["O", 0.0889, 0.1138, 0.5714], ["Ti", 0.2487, 0.6397, 0.8544], ["Ti", 0.6904, 0.9283, 0.5646], ["O", 0.8833, 0.9121, 0.9685], ["O", 0.2958, 0.7525, 0.8295], ["Ga", 0.5929, 0.6714, 0.703], ["O", 0.7127, 0.1644, 0.7878], ["O", 0.7025, 0.5945, 0.8945], ["O", 0.9934, 0.1436, 0.7637], ["O", 0.3177, 0.1205, 0.8684], ["Ga", 0.9368, 0.6934, 0.7247], ["Ga", 0.6608, 0.732, 0.8869], ["Ga", 0.0172, 0.2251, 0.5933], ["O", 0.1265, 0.2183, 0.8291], ["Ti", 0.8859, 0.8444, 0.9253], ["Ti", 0.3196, 0.9909, 0.8854], ["Ga", 0.5074, 0.1133, 0.7546], ["O", 0.2145, 0.9294, 0.5717], ["O", 0.1233, 0.2213, 0.4923], ["Ti", 0.9063, 0.4076, 0.8142], ["Ti", 0.4723, 0.872, 0.5631], ["O", 0.7857, 0.6747, 0.6386], ["O", 0.4909, 0.5217, 0.5277], ["O", 0.1011, 0.9722, 0.7324], ["O", 0.6888, 0.0457, 0.9467], ["O", 0.6106, 0.1439, 0.493], ["Ga", 0.1314, 0.8166, 0.5604], ["O", 0.3418, 0.5438, 0.8649], ["O", 0.3985, 0.0696, 0.7256], ["O", 0.4823, 0.741, 0.5532], ["O", 0.4842, 0.1981, 0.6578], ["Ga", 0.4197, 0.4479, 0.8425], ["O", 0.9715, 0.6298, 0.8107], ["Ti", 0.2574, 0.0013, 0.7353], ["O", 0.043, 0.7629, 0.7555], ["O", 0.3477, 0.8027, 0.9816], ["Ga", 0.018, 0.0059, 0.6024], ["Ti", 0.4083, 0.0704, 0.672], ["O", 0.3904, 0.924, 0.8422], ["O", 0.4568, 0.2302, 0.7765], ["O", 0.0745, 0.5857, 0.73], ["Ga", 0.088, 0.6372, 0.7794], ["O", 0.0951, 0.4765, 0.5944], ["O", 0.1643, 0.6374, 0.9848], ["Ti", 0.6333, 0.7535, 0.7938], ["Ti", 0.014, 0.8987, 0.7703], ["Ti", 0.3786, 0.3347, 0.7682], ["Ti", 0.8643, 0.1748, 0.7884], ["O", 0.7592, 0.2293, 0.5368], ["O", 0.4961, 0.4184, 0.652], ["Ga", 0.5684, 0.6394, 0.5386], ["O", 0.0042, 0.456, 0.8454], ["O", 0.822, 0.2646, 0.747], ["Ti", 0.4003, 0.5824, 0.7544], ["O", 0.9058, 0.3448, 0.4804], ["O", 0.2252, 0.1009, 0.7682], ["O", 0.7872, 0.5437, 0.9616], ["O", 0.9396, 0.8506, 0.4955], ["O", 0.084, 0.4002, 0.7016], ["O", 0.763, 0.7638, 0.9236], ["O", 0.5305, 0.4498, 0.9286], ["Ga", 0.8379, 0.1133, 0.5558], ["O", 0.1661, 0.0163, 0.4987], ["O", 0.5642, 0.4501, 0.8499], ["O", 0.6473, 0.3294, 0.6973], ["O", 0.8894, 0.3635, 0.9791], ["Ga", 0.641, 0.4684, 0.8982], ["O", 0.8976, 0.9283, 0.7479], ["Ti", 0.8752, 0.3937, 0.9256], ["O", 0.2983, 0.1723, 0.5414], ["O", 0.7507, 0.8886, 0.6273], ["Ti", 0.552, 0.4383, 0.6964], ["O", 0.8985, 0.0769, 0.6906], ["O", 0.6123, 0.1599, 0.7215], ["O", 0.9346, 0.1222, 0.5139], ["O", 0.4223, 0.9263, 0.913], ["O", 0.9351, 0.848, 0.8188], ["Ga", 0.0193, 0.0823, 0.7151], ["Ti", 0.2628, 0.9357, 0.6238], ["O", 0.9289, 0.9287, 0.6376], ["Ti", 0.6253, 0.201, 0.6661], ["Ga", 0.9712, 0.4292, 0.5767], ["O", 0.8888, 0.5273, 0.5589], ["O", 0.0051, 0.8718, 0.8928], ["Ga", 0.7017, 0.9968, 0.8993], ["O", 0.8941, 0.5689, 0.7042], ["Ga", 0.1606, 0.5599, 0.5555], ["O", 0.3965, 0.9392, 0.5201], ["Ga", 0.9885, 0.2515, 0.5039], ["O", 0.3842, 0.8931, 0.6044], ["O", 0.2794, 0.543, 0.7336], ["O", 0.9405, 0.7153, 0.9458], ["O", 0.5609, 0.0233, 0.787], ["Ti", 0.3771, 0.1895, 0.5828], ["Ti", 0.3771, 0.8276, 0.8007], ["O", 0.6984, 0.2748, 0.6297], ["Ti", 0.266, 0.7078, 0.9555], ["O", 0.6103, 0.6097, 0.7903], ["Ti", 0.9428, 0.9832, 0.8535], ["O", 0.1534, 0.8205, 0.9517], ["O", 0.6119, 0.6481, 0.4878], ["O", 0.859, 0.7834, 0.6948], ["Ga", 0.0427, 0.2252, 0.8752], ["O", 0.6626, 0.0655, 0.8561], ["Ti", 0.6477, 0.4842, 0.8064], ["Ti", 0.4923, 0.8526, 0.8765], ["O", 0.7495, 0.383, 0.906], ["Ti", 0.8082, 0.356, 0.6392], ["O", 0.5758, 0.7694, 0.6663], ["O", 0.0014, 0.7215, 0.6498], ["O", 0.2001, 0.8182, 0.64], ["O", 0.8806, 0.7385, 0.5834], ["Ti", 0.9937, 0.5879, 0.8649], ["O", 0.2628, 0.7222, 0.9034], ["O", 0.2518, 0.4015, 0.6685], ["O", 0.7231, 0.7388, 0.8353], ["Ti", 0.6864, 0.0314, 0.8083], ["O", 0.3392, 0.5869, 0.957], ["O", 0.2931, 0.2135, 0.6785], ["Ga", 0.1935, 0.1458, 0.6442], ["O", 0.917, 0.1191, 0.6021], ["O", 0.5826, 0.9394, 0.531], ["O", 0.8509, 0.0502, 0.8166], ["O", 0.13, 0.022, 0.6359], ["O", 0.1742, 0.2531, 0.8978], ["O", 0.4267, 0.4703, 0.7881], ["O", 0.7032, 0.089, 0.6528], ["Ti", 0.8116, 0.0061, 0.6616], ["O", 0.7166, 0.8907, 0.7849], ["O", 0.3014, 0.8985, 0.764], ["O", 0.9579, 0.3031, 0.9042], ["O", 0.5832, 0.8896, 0.5989], ["Ga", 0.1684, 0.1307, 0.5296], ["O", 0.2032, 0.9139, 0.8776], ["O", 0.9039, 0.2665, 0.8237], ["O", 0.1095, 0.1747, 0.6935], ["Ti", 0.2209, 0.1792, 0.9418], ["Ti", 0.8781, 0.792, 0.6385], ["O", 0.8868, 0.6787, 0.8708], ["O", 0.2466, 0.3129, 0.7489], ["O", 0.3248, 0.2489, 0.96], ["Ti", 0.8665, 0.7315, 0.8191], ["O", 0.9253, 0.3311, 0.6125], ["O", 0.4341, 0.3689, 0.7187], ["O", 0.6492, 0.7579, 0.7388], ["O", 0.2771, 0.5971, 0.5211], ["O", 0.1905, 0.599, 0.6598], ["O", 0.1884, 0.5932, 0.8098], ["O", 0.5423, 0.6211, 0.9829], ["O", 0.6977, 0.0691, 0.5721], ["O", 0.0184, 0.3151, 0.5502], ["O", 0.5175, 0.7227, 0.8898], ["O", 0.6819, 0.6173, 0.567], ["Ga", 0.3898, 0.321, 0.6624], ["Ga", 0.2602, 0.9289, 0.5189], ["Ti", 0.4649, 0.5229, 0.9644], ["O", 0.8555, 0.378, 0.6863], ["O", 0.3302, 0.3878, 0.5004], ["O", 0.9525, 0.4279, 0.7677], ["Ti", 0.6875, 0.2675, 0.7481], ["Ti", 0.8286, 0.627, 0.9255], ["O", 0.5132, 0.9877, 0.6651], ["O", 0.9292, 0.5226, 0.9099], ["O", 0.34, 0.3336, 0.8299], ["O", 0.7881, 0.4891, 0.6245], ["O", 0.7454, 0.8134, 0.5321], ["Ga", 0.6284, 0.1692, 0.5448], ["O", 0.7212, 0.9302, 0.6973], ["Ga", 0.9522, 0.44, 0.7162], ["O", 0.1978, 0.8017, 0.5144], ["O", 0.8384, 0.9668, 0.555], ["O", 0.3244, 0.0913, 0.6192], ["Ti", 0.3537, 0.4865, 0.5333]]}, "definitions": "The barrier for holes is the channel's valence edge less the insulator's, and that for electrons is the insulator's conduction edge less the channel's. By our own rule, the glass's valence edge passes over one filled level for every 20 anions, which in oxides usually puts it 0.2 to 0.7 eV under the highest, and with nitrogen can put it further. Its conduction edge passes over up to as many empty levels that are spread over fewer than ten atoms.", "notes_on_the_results": {"caveats": ["The channel has next to no gap in this calculation, and any that the real one has would lower the barrier for electrons."]}, "run_times": ["r²SCAN and HSE06 on the channel's crystal in our DFT code (8 atoms): 59 s on 16 vCPUs (AMD EPYC).", "melt, quench and vibrations of the glass with PET-MAD, 6 runs (112 atoms): 2,426 to 2,593 s each on 4 vCPUs (AMD EPYC).", "r²SCAN relaxation of the glass in our DFT code, 6 runs (112 atoms): 169 to 519 s each on 16 vCPUs (AMD EPYC).", "levels of the glass in our DFT code, once with HSE06 and twice with dielectric-dependent PBE0, 6 runs (112 atoms): 354 to 638 s each on 16 vCPUs (AMD EPYC).", "melt and quench of the insulator on the channel with PET-MAD, 10 runs (296 atoms): 779 to 1,493 s each on 16 vCPUs (Intel Xeon).", "r²SCAN relaxation of the stack in our DFT code, 10 runs (296 atoms): 512 to 1,084 s each on 16 vCPUs (AMD EPYC, Intel Xeon)."]}